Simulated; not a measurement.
{"formula": "Na4Cu3FeO8", "space_group": "R-3m", "property": "magnetic ordering temperature, exchange couplings and magnons", "method": {"name": "r²SCAN+U (U = 3 eV on Cu and 2.5 eV on Fe) fit to collinear orders' energies, with a classical Monte Carlo", "program": "The DFT code and UppASD 6.0.2", "known_error": "On oxides and fluorides with a U it was mostly too low, and came within a quarter of the measured ordering temperature for 7 of 9 in our first test but only 1 of 11 in a second, where it gave 0.1 to 2 times the measured one, and it was far too high for a ferromagnetic iodide."}, "notes": ["The couplings are from the energies of collinear orders, with the relaxed crystal held. 14 runs were made, in cells of up to 32 atoms. The k-meshes have 60 to 125 points.", "The magnons are from linear spin-wave theory without anisotropy.", "Without a U, this fit gave KCuF₃ five times its measured temperature, so with spins on Cu its temperatures may be far too high.", "The Curie–Weiss temperature is much rougher than an ordering temperature, and can have the wrong sign where couplings compete.", "A coupling's neighbours are the number of such pairs that an atom of its first site has, on average.", "With a U the couplings and magnons may still be too strong. Classical spins order too low, which can hide that in the temperature.", "The remaining notes are on the crystal's structure and ground state.", "In our tests on ten oxides and oxychlorides of divalent Cu, the gap in r²SCAN with a U missed measured ones by 0.4 eV on average, and was from 1.0 too narrow to 0.4 too wide.", "r²SCAN+U can choose the wrong magnetic order, or give one to a crystal that really has none.", "Where Cu is beyond divalent, the gap and the moments can be false: r²SCAN with a U gave both to LaCuO₃, whose films are paramagnetic metals (Wang et al., arXiv:2504.07369, 2025)."], "structure": {"cell": {"a": 5.972, "c": 15.833}, "sites": [["Na", "3a", 0, 0, 0], ["Na", "9e", 0.5, 0, 0], ["Cu", "9d", 0.5, 0, 0.5], ["Fe", "3b", 0, 0, 0.5], ["O", "6c", 0, 0, 0.2328], ["O", "18h", 0.1675, 0.8325, 0.5679]], "relaxed_in": "r²SCAN+U (U = 3 eV on Cu and 2.5 eV on Fe)", "starting_structure": "a calculated one, made by putting other elements into a structure from the Materials Project or the Crystallography Open Database and relaxing it with the learned potential PET-OMat"}, "values": {"neel_temperature_K": 172, "mean_field_temperature_K": 380, "curie_weiss_temperature_K": 244, "model_keeps_the_order": true, "magnon_bandwidth_meV": 191, "fastest_magnon_speed_km_per_s": 2.0, "slowest_magnon_speed_km_per_s": 1.1, "mean_spins_with_what_they_induce_μB": {"Cu": 2.0, "Fe": 5.0}, "chief_couplings": [{"pair": "Cu–Cu", "distance_Å": 2.99, "neighbours": 4, "spins": "parallel", "J_meV": 25.6}, {"pair": "Cu–Cu", "distance_Å": 5.17, "neighbours": 4, "spins": "parallel", "J_meV": 1.9}, {"pair": "Cu–Cu", "distance_Å": 5.55, "neighbours": 4, "spins": "opposed", "J_meV": -0.5}, {"pair": "Cu–Cu", "distance_Å": 5.97, "neighbours": 4, "spins": "parallel", "J_meV": -7.9}, {"pair": "Cu–Fe", "distance_Å": 2.99, "neighbours": 2, "spins": "parallel", "J_meV": 11.5}, {"pair": "Cu–Fe", "distance_Å": 5.17, "neighbours": 2, "spins": "parallel", "J_meV": 0.43}, {"pair": "Cu–Fe", "distance_Å": 5.55, "neighbours": 2, "spins": "opposed", "J_meV": -0.14}]}, "ground_state": {"method": "r²SCAN+U", "program": "dft", "energy_above_hull_meV_per_atom": 35, "magnetic_order": "antiferromagnetic"}, "notes_on_the_results": {"notes": ["They are fitted to E = −Σ J e·e over pairs of unit vectors, so a positive J favours parallel spins. There are 7 couplings, out to 6.0 Å, which take in those of longer bonds. The fit has no separate term for 2 bonds within that reach, the shortest at 5.97 Å, so their couplings are either missing or taken in by others. The fit misses the energies by 0.16 meV per spin, where those energies span 79 meV per spin.", "All of one atom's couplings add up to: Cu +105, Fe +72.5 meV. In such a sum each counts as positive where it favours this order. In the model, parallel spins lie 2.0 meV per spin above this order, with the structure held.", "In the model this order is stable against every small turn, so no spiral, canting or other order lies lower.", "With the same couplings, quantum spins that all had one S would have mean-field and Curie–Weiss temperatures (S + 1)/S times as large as these classical ones. But the model's moments differ in size, and if the real spins do too, no such factor holds."]}, "run_times": {"this_property": ["r²SCAN+U single point, 12 runs (spin-polarised): from 7 s (16 atoms, 5×5×5 k-mesh) to 33 s (32 atoms, 60 k-points) on 16 vCPUs, summing to 3.3 min.", "r²SCAN+U single point, 2 runs (16 atoms, 5×5×5 k-mesh, spin-polarised): 11 to 12 s each on 4 vCPUs (Intel Xeon).", "UppASD, classical Heisenberg Monte Carlo temperature scan with the model's ground state and spin waves (8 spins and 84 couplings per cell, supercells of some thousands of spins): 25 s on 16 vCPUs (AMD EPYC).", "Together these used 61 vCPU-minutes."]}}